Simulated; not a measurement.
{"formula": "Bi3GaO6", "space_group": "Cmc2_1", "property": "relaxed structure and formation energy", "method": {"name": "r²SCAN", "program": "dft", "known_error": "On oxides and halides in our tests, it missed measured formation enthalpies by 0.07 eV per atom and volumes by 1% on average. Its competing phases and elements may have used any of our builds. Put on one zero, their energies agreed within 0.13 meV per atom in nine of ten, but about one magnetic run in fifty ended in another state."}, "notes": ["The values with spin–orbit coupling rest on a further run, with no atom moved. All the others leave it out. In our tests on four compounds of Pb, formation energies lay 0.12 eV per atom below measured enthalpies on average without the coupling, and 0.03 below with it.", "The hull is built from a list of measured and predicted phases of these elements, in the same method. Most of those were relaxed by a learned potential and then loosely by DFT, which in a few left the potential's cell as it was.", "Without spin–orbit coupling, which lowers free atoms of Tl, Pb, Bi and Po, the cohesive energy is too high.", "A label such as Bi1 counts that element's sites, in the structure's order.", "The formation energy is relative to rhombohedral Bi, α-Ga and O₂ molecules.", "Our list of phases has no other structure of this formula, so none was compared.", "With spin–orbit coupling a gap in r²SCAN is usually too narrow, so it needn't be nearer the real one than the gap without."], "structure": {"cell": {"a": 9.516, "b": 11.87, "c": 5.447}, "sites": [["Bi", "4a", 0, 0.1005, 0], ["Bi", "8b", 0.1917, 0.3828, -0.0135], ["Ga", "4a", 0, 0.3047, 0.5409], ["O", "4a", 0, 0.276, 0.2131], ["O", "4a", 0, 0.4395, 0.7151], ["O", "8b", 0.1494, 0.0334, 0.2598], ["O", "8b", 0.1634, 0.2492, 0.6943]], "relaxed_in": "r²SCAN", "before_relaxation": {"source": "a calculated one from the Alexandria database", "space_group": "Cmc2_1", "cell": {"a": 9.327, "b": 11.672, "c": 5.641}, "sites": [["Bi", "4a", 0, 0.102, 0], ["Bi", "8b", 0.1927, 0.39, 0.0232], ["Ga", "4a", 0, 0.3083, 0.5622], ["O", "4a", 0, 0.2852, 0.2382], ["O", "4a", 0, 0.4527, 0.7062], ["O", "8b", 0.1553, 0.0163, 0.264], ["O", "8b", 0.1599, 0.2412, 0.7187]]}}, "values": {"formation_energy_eV_per_atom": -1.434, "energy_above_hull_meV_per_atom": 58, "cohesive_energy_eV_per_atom": 4.11, "band_gap_eV": 3.02, "gap_is_direct": false, "least_direct_gap_eV": 3.17, "density_g_per_cm3": 8.56, "volume_Å3_per_atom": 15.38, "magnetic_order": "none", "formation_energy_with_spin_orbit_eV_per_atom": -1.292, "band_gap_with_spin_orbit_eV": 2.39, "least_direct_gap_with_spin_orbit_eV": 2.52, "dimensions_of_bonding": 3, "is_polar": true, "nearest_neighbours_Å": {"Ga–O": 1.82, "Bi–O": 2.16}, "neighbours": {"Bi1": "7 O (5 at 2.16 to 2.50 and 2 at 2.88 Å)", "Bi2": "6 O at 2.19 to 2.77 Å [1 more O at 3.05 Å]", "Ga": "4 O (1 at 1.82, 1 at 1.86 and 2 at 1.88 Å) [GaO₄, with angles of 94, 111, 112 and 131°]", "O1": "1 Ga at 1.82 Å and 3 Bi (1 at 2.39 and 2 at 2.54 Å)", "O2": "1 Ga at 1.86 Å and 2 Bi at 2.44 Å", "O3": "4 Bi (2 at 2.16 to 2.19 and 2 at 2.50 to 2.77 Å, the nearest two 131° apart)", "O4": "1 Ga at 1.88 Å and 3 Bi (1 at 2.26, 1 at 2.37 and 1 at 2.88 Å)"}, "shortest_distances_of_other_pairs_Å": {"Bi–Ga": 3.17, "Bi–Bi": 3.62}, "lowest_mixture_of_other_formulas": [{"formula": "Bi2O3", "space_group": "P2_1/c", "share_of_atoms": 0.625, "formation_energy_eV_per_atom": -1.284, "structure_is_from": "the Materials Project"}, {"formula": "Bi2Ga4O9", "space_group": "Pbam", "share_of_atoms": 0.375, "formation_energy_eV_per_atom": -1.841, "structure_is_from": "the Materials Project"}], "energy_above_that_mixture_meV_per_atom": 58}, "notes_on_the_results": {"notes": ["DFT reaches this structure both by itself and after a learned potential has taken the relaxation's first steps. No distortion of lower symmetry was looked for, except any that an order of spins or orbitals brings, so the crystal may be unstable against one.", "Through its 7 O, Bi1 shares edges with 8 Bi and 1 Ga, and corners with 2 Bi and 1 Ga. Through its 6 O, Bi2 shares edges with 4 Bi and 1 Ga, and corners with 5 Bi (Bi–O–Bi 103 to 137°) and 2 Ga. Through its 4 O, Ga shares edges with 3 Bi, and corners with 5 Bi.", "The relaxed crystal is itself among the listed phases, one from Alexandria.", "No moments survive from a start with parallel spins.", "The band gap is indirect, from a point near k = (0, 1, 0.43) to a point near k = (0, 0.2, 0.32). The least direct gap lies at the zone-boundary point k = (0, 1, 0). Here k is in the reciprocal axes of the conventional cell.", "Without spin–orbit coupling, a wide gap in r²SCAN of an oxide of Bi is typically within about 10% of the measured edge of absorption."]}, "run_times": {"relaxation_and_ground_state": ["The learned potential PET-MAD, first guess at the structure, which DFT may not use (20 atoms): 13 s on 4 vCPUs (Intel Xeon).", "r²SCAN single point, 4 runs (20 atoms): from 16 s (24 k-points) to 40 s (32 k-points, spin-polarised) on 4 vCPUs, summing to 1.7 min.", "r²SCAN relaxation, 2 runs (20 atoms): 33 s (32 k-points, 8 steps) and 40 s (24 k-points, 9 steps) on 4 vCPUs (Intel Xeon 6975P-C).", "r²SCAN single point with band energies, 3 runs (20 atoms, 32 k-points): from 19 s (bands at 29 k-points) to 57 s (bands at 58 k-points) on 4 vCPUs, summing to 1.7 min.", "r²SCAN+SOC single point with band energies (20 atoms, 24 k-points, bands at 12 k-points): 51 s on 4 vCPUs (Intel Xeon 6975P-C).", "r²SCAN+SOC single point with band energies (20 atoms, 24 k-points, with a search for the band edges over many further k-points): 83 s on 16 vCPUs (Intel Xeon).", "Together these used 45 vCPU-minutes."]}}